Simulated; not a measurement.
{"material": "amorphous C₄₂H₃₉Si₁₉ at 1.984 g/cm³", "nominal_atomic_percent": {"C": 42.0, "H": 39.0, "Si": 19.0}, "how_its_cells_were_made": "Learned potentials (NEPs) cooled 6 melts of about 138 atoms (starting temperature 3500 to 4000 K) at 7.7 to 8.8 K/ps, at the stated density. Of several coolings of each, the amorphous one of lowest energy was annealed by the learned potential PET-MAD. The amorphous ones were 6 from the NEP fitted to PBEsol. VASP, in r²SCAN+rVV10 without spin, then relaxed each glass's atoms at 0 K. Springs hindered gas molecules from forming while it was hot. The density is an input. So fast a quench leaves far more dangling bonds than a real film has, and the composition may really crystallise or unmix.", "remarks": ["Some of these results are doubtful; see the notes after them."], "cell": "Number 2 of 6. One cell's values scatter about the glass's.", "atoms_in_the_cell": {"C": 58, "H": 54, "Si": 26}, "structure": {"method": "A learned potential's quench, last relaxed in r²SCAN+rVV10 by our DFT code.", "cubic_cell_side_angstrom": 10.743, "positions_angstrom": {"C": [[10.09, 8.74, 5.46], [4.45, 10.58, 5.18], [1.67, 3.52, 3.74], [2.38, 3.65, 7.68], [0.26, 4.77, 2.03], [10.02, 3.84, 2.66], [4.38, 6.6, 9.01], [4.49, 2.59, 9.81], [5.75, 4.45, 5.28], [0.26, 7.44, 10.4], [4.41, 4.91, 5.9], [4.28, 6.46, 3.45], [3.2, 6.24, 9.93], [7.78, 9.73, 6.35], [9.22, 0.71, 8.66], [2.66, 2.67, 4.64], [7.21, 5.4, 2.51], [2.88, 9.03, 0.56], [4.79, 3.5, 2.55], [0.41, 3.18, 0.13], [7.42, 7.77, 8.64], [7.77, 2.41, 4.38], [7.29, 9.24, 4.91], [0.73, 4.52, 0.69], [8.35, 8.65, 9.59], [9.28, 9.27, 6.63], [7.68, 2.47, 6.69], [7.65, 0.29, 0.76], [0.79, 8.25, 9.15], [9.43, 7.5, 4.9], [0.84, 9.57, 3.54], [10.42, 9.87, 4.46], [6.56, 0.45, 8.63], [0.47, 4.81, 5.51], [5.82, 8.16, 2.29], [0.07, 5.46, 8.31], [7.34, 3.26, 7.97], [6.95, 4.72, 7.64], [9.02, 7.84, 1.98], [7.0, 5.03, 6.08], [1.42, 4.97, 4.25], [8.7, 5.76, 10.43], [9.66, 6.23, 7.77], [8.32, 4.64, 5.43], [8.55, 3.1, 5.54], [0.24, 2.89, 3.59], [10.04, 2.56, 0.52], [3.29, 0.97, 2.13], [4.76, 7.96, 3.39], [5.4, 7.72, 6.38], [4.73, 2.12, 7.03], [7.85, 7.77, 4.61], [9.17, 3.19, 1.55], [5.21, 1.03, 4.46], [0.85, 5.77, 2.94], [2.65, 0.52, 8.02], [2.48, 6.59, 6.48], [5.44, 10.2, 8.21]], "H": [[0.6, 9.32, 9.17], [10.24, 0.34, 8.55], [8.45, 0.12, 1.48], [9.54, 10.14, 3.88], [4.07, 3.86, 1.8], [3.76, 6.31, 2.48], [5.27, 6.06, 9.36], [5.94, 0.65, 3.74], [0.3, 1.9, 3.12], [2.14, 1.77, 4.99], [1.05, 10.43, 2.91], [7.59, 9.93, 4.11], [6.81, 3.83, 0.21], [2.64, 5.4, 9.5], [0.66, 8.74, 2.85], [3.0, 8.77, 1.61], [4.51, 1.95, 10.69], [1.71, 0.62, 7.46], [0.84, 7.76, 8.18], [1.66, 6.31, 2.45], [9.18, 8.9, 2.19], [8.54, 2.41, 1.97], [3.44, 10.43, 4.77], [10.67, 0.01, 5.05], [1.93, 7.53, 6.56], [0.29, 2.01, 6.29], [8.18, 3.24, 8.69], [2.93, 0.05, 2.56], [3.87, 9.29, 0.17], [0.32, 8.44, 5.87], [4.66, 7.65, 9.15], [5.47, 7.79, 1.31], [9.87, 10.12, 6.98], [6.02, 9.23, 2.17], [2.25, 9.92, 0.51], [3.59, 5.88, 0.15], [2.53, 10.51, 8.8], [9.78, 1.59, 0.12], [4.43, 3.63, 10.12], [2.12, 3.61, 2.75], [1.77, 4.82, 0.57], [8.13, 1.38, 4.2], [2.48, 1.43, 1.55], [5.59, 3.04, 1.96], [1.74, 9.32, 4.11], [4.09, 0.7, 1.43], [7.78, 2.91, 3.42], [1.06, 2.79, 10.09], [7.38, 1.34, 0.77], [6.77, 10.47, 1.08], [4.85, 9.86, 9.06], [3.87, 8.54, 3.11], [5.9, 4.86, 7.91], [9.3, 1.77, 8.91]], "Si": [[3.08, 5.86, 4.85], [5.58, 4.96, 3.42], [4.25, 0.33, 7.01], [2.07, 7.68, 10.35], [8.69, 4.96, 3.57], [9.69, 5.86, 5.93], [6.81, 6.81, 5.78], [1.38, 5.03, 7.17], [7.9, 4.58, 0.9], [7.41, 7.27, 2.74], [7.99, 10.54, 9.73], [10.58, 5.62, 10.06], [4.19, 6.43, 7.11], [10.44, 3.04, 5.4], [6.45, 8.8, 7.52], [6.17, 2.41, 5.45], [3.2, 2.31, 8.45], [5.35, 8.93, 4.93], [7.9, 0.69, 7.26], [9.99, 6.81, 3.26], [3.49, 3.36, 6.28], [9.19, 7.57, 0.16], [9.25, 8.07, 8.05], [7.98, 5.97, 8.68], [3.99, 2.06, 3.47], [5.86, 2.21, 8.56]]}}, "density": {"method": "It's an input.", "g_per_cm3": 1.98}, "pressure": {"method": "The static pressure at that density, in r²SCAN+rVV10 by our DFT code.", "known_error": "It was within 1.5 GPa of VASP's in 19 films. It depends on the quench, and isn't a prediction of a deposited film's stress.", "gpa": 0.3}, "thermal_conductivity": {"method": "Calculated by the harmonic theory of Allen and Feldman, in r²SCAN+rVV10 without spin, by our plane-wave PAW DFT code. That relaxed the cell's atoms again at its volume, to 0.003 eV/Å, and found its force constants by perturbation theory, at 500 eV and the k-point (¼, ¼, ¼). They were interpolated to 4×4×4 wavevectors. The long-ranged forces of the Born charges are left out in this cell, where the filled and empty levels at that k-point, which may be a defect's, lie within 0.5 eV, and the levels there are smeared by 0.05 eV. A mode's diffusivity sums its couplings to the others by the heat flux, and we gave that sum's delta function a Gaussian's standard deviation of 1.9 meV, which is four spacings of the lower half of the modes. The modes have Bose–Einstein statistics, and the structure is frozen at every temperature. Anharmonicity, the long free paths of sound waves, any electrons' heat and a film's interfaces are left out.", "known_error": "It failed its check, and can read far too low. For 17 films of silicon nitride, silicon and carbon at room temperature, it gave a median 0.7 of the measured value, and 0.4 to 1.0 for eight in ten. It told them apart no better than one constant does. Hydrogenated silicon came out at a third of the measured value, and a bulk diamond-like carbon at under a tenth. Three carbon films read 0.8 to 1.5 at room temperature, and 0.4 to 0.9 at 100 K.", "at_300_k_w_per_m_k": 0.608, "along_x_y_and_z_at_300_k_w_per_m_k": [0.668, 0.618, 0.538], "by_temperature_w_per_m_k": {"100 K": 0.269, "150 K": 0.396, "200 K": 0.49, "250 K": 0.558, "300 K": 0.608, "400 K": 0.674, "500 K": 0.713, "600 K": 0.737}}, "notes_on_the_results": {"remarks": ["The cells together hold free molecules, which a real film might lose: 1 CH4."]}, "run_times": ["r²SCAN+rVV10 relaxation, perturbation theory and Allen–Feldman sums in our DFT code (138 atoms): 666 s on 16 vCPUs (AMD EPYC)."]}